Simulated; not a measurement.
{"formula": "ThSn2", "space_group": "Cmcm", "property": "relaxed structure and formation energy", "method": {"name": "r²SCAN", "program": "our DFT code", "known_error": "On alloys and other crystals with few anions or none in our tests, it missed measured formation enthalpies by 0.05 eV per atom and volumes by 1.5% on average. Its competing phases and elements may have used one too. Put on one zero, their energies agreed within 0.13 meV per atom in nine of ten, but about one magnetic run in fifty ended in another state."}, "notes": ["A learned potential took the relaxation's first steps, and DFT finished it. No distortion of lower symmetry was looked for, except any that an order of spins or orbitals brings, so the crystal may be unstable against one.", "The values with spin–orbit coupling rest on a further run, with no atom moved. All the others leave it out. In our tests on ThN and ThTe, the coupling raised the formation energy by 0.01 eV per atom in our DFT code, but by 0.06 and 0.03 in VASP.", "The hull is built from a list of measured and predicted phases of these elements, in the same method. Most of those were relaxed by a learned potential and then loosely by DFT, which in a few left the potential's cell as it was.", "In our tests the cohesive energies of Th to Cm missed by up to 1 eV per atom.", "The states at the Fermi level are averaged over about 0.1 eV.", "A label such as Sn1 counts that element's sites, in the structure's order.", "The formation energy is relative to fcc Th and grey Sn.", "r²SCAN puts grey tin, the reference for Sn, about 0.1 eV per atom too far below white tin, the metal (against the real difference in Mehl et al., arXiv:2010.07168). So a metal's formation energy can be about 0.1 eV too high for each Sn atom, as our fit to measured intermetallics also finds, with a wide scatter. That changes its energy above the hull only where elemental Sn is a competing phase.", "Thorium has no stable isotope, so this crystal is radioactive."], "values": {"formation_energy_eV_per_atom": -0.584, "energy_above_hull_meV_per_atom": 0, "cohesive_energy_eV_per_atom": 4.74, "band_gap_eV": 0.0, "states_at_fermi_level_per_eV_per_atom": 0.35, "unenhanced_sommerfeld_coefficient_mJ_per_K2_per_mol_of_atoms": 0.83, "density_g_per_cm3": 9.09, "volume_Å3_per_atom": 28.6, "magnetic_order": "none", "formation_energy_with_spin_orbit_eV_per_atom": -0.591, "band_gap_with_spin_orbit_eV": 0.0, "states_at_fermi_level_with_spin_orbit_per_eV_per_atom": 0.33, "dimensions_of_bonding": 3, "is_polar": false, "nearest_neighbours_Å": {"Sn–Sn": 2.98, "Th–Sn": 3.24}, "neighbours": {"Th": "10 Sn at 3.24 to 3.62 Å", "Sn1": "2 Sn at 2.98 Å and 6 Th (4 at 3.24 and 2 at 3.62 Å)", "Sn2": "4 Sn at 3.14 Å and 4 Th (2 at 3.35 and 2 at 3.38 Å)"}, "lowest_mixture_of_other_formulas": [{"formula": "Th3Sn7", "space_group": "Cmmm", "share_of_atoms": 0.833, "formation_energy_eV_per_atom": -0.509, "structure_is_by_analogy": true}, {"formula": "ThSn", "space_group": "Pbcm", "share_of_atoms": 0.167, "formation_energy_eV_per_atom": -0.648, "structure_is_by_analogy": true}], "energy_above_that_mixture_meV_per_atom": -52}, "measured": ["Measured at an unlisted temperature: a = 4.463 Å, b = 17.062 Å and c = 4.379 Å (Cirafici et al., Journal of the Less-Common Metals 90, 49, 1983; COD 1527241). The relaxed volume is 2.9% larger. In the measured cell, the relaxed fractional coordinates put every atom within 0.04 Å of its measured place.", "Measured: volume 27.79 Å³/atom (diffraction)."], "structure": {"cell": {"a": 4.492, "b": 17.429, "c": 4.384}, "sites": [["Th", "4c", 0, 0.105, 0.25], ["Sn", "4c", 0, 0.4419, 0.25], ["Sn", "4c", 0, 0.7497, 0.25]], "relaxed_in": "r²SCAN", "before_relaxation": {"source": "a measured one from the Crystallography Open Database", "space_group": "Cmcm", "cell": {"a": 4.463, "b": 17.062, "c": 4.379}, "sites": [["Th", "4c", 0, 0.1034, 0.25], ["Sn", "4c", 0, 0.4401, 0.25], ["Sn", "4c", 0, 0.7492, 0.25]]}}, "notes_on_the_results": {"notes": ["Another structure of this formula, one built by analogy with a form of LaSn₂, in space group Cmmm, lies 5 meV per atom above the crystal, which counts as a tie, and has nearly the same volume.", "The relaxed crystal is itself among the listed phases, one from the Materials Project, and the Materials Project or the COD lists a sample in its space group.", "No lower state came from starting with parallel spins."]}, "run_times": {"relaxation_and_ground_state": ["Our DFT code, r²SCAN single point, 5 runs (6 atoms): from 8 s (196 k-points, light settings) to 20 s (196 k-points, spin-polarised, light settings) on 4 vCPUs (AMD EPYC), summing to 74 s.", "Our DFT code, r²SCAN relaxation, 2 runs (6 atoms): 9 s (280 k-points, 6 steps) and 11 s (512 k-points, 4 steps) on 16 vCPUs (AMD EPYC).", "Our DFT code, r²SCAN single point with band energies (6 atoms, 280 k-points, bands at 238 k-points): 6 s on 16 vCPUs (AMD EPYC).", "Our DFT code, r²SCAN single point with density of states (6 atoms, 100 k-points, 800-point k-mesh for the density of states): 15 s on 4 vCPUs (AMD EPYC).", "Our DFT code, r²SCAN+SOC single point with density of states (6 atoms, 100 k-points, 800-point k-mesh for the density of states): 19 s on 16 vCPUs (AMD EPYC).", "Together these used 18 vCPU-minutes."]}}